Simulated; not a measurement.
{"formula": "AgGeTe2", "space_group": "Pmn2_1", "property": "optical response and colour of a metal", "method": {"name": "r²SCAN+rVV10", "program": "dft", "known_error": "In our tests on 21 metals, its reflectance near 633 nm missed the measured one by 4 percentage points in the median, but by 19 to 28 in copper, TiN and AuAl₂, and in an earlier test by 38 in VN."}, "notes": ["The spectrum is that of independent particles, without local fields or spin–orbit coupling. The free electrons' damping isn't calculated, but taken as 0.1 eV. The transitions between bands are smeared by 0.1 eV, and their lifetimes, which would smooth peaks and dips, are left out.", "A reflectance is a flat surface's at normal incidence, and the colour is that of its mirror reflection in daylight. They and ε are means over polarisations. The film is free-standing and has that mean ε, and the sunlight is AM1.5G. The sphere is far smaller than the wavelength, and a value for a range is a mean over photon energy. The dip is the lowest clear local minimum from 390 to 750 nm, and its place is only rough.", "r²SCAN+rVV10 puts the filled d bands of Ag too high, so any transitions from them begin too low, in a true metal by some tenths of an eV.", "The lowest plasmon is taken as the first energy at which ε₁ rises through zero with an ε₂ under 2, or under 5 if that zero is sharp. The strongest peak of energy loss can lie far higher. Over 8 eV ε₁ often grazes zero, so the plasmon can be many eV wide, and another zero could have counted. Its energy hasn't been tested against measurement."], "values": {"unscreened_plasma_energy_of_free_electrons_eV": 2.99, "least_unscreened_plasma_energy_over_polarisations_eV": 0.79, "polarisation_of_plasmon_and_onset": "along a", "lowest_plasmon_eV": 14.46, "interband_onset_eV": null, "reflectance_percent": {"450 nm": 35, "550 nm": 37, "633 nm": 38, "650 nm": 38}, "permittivity_at_633_nm": {"ε1": 6.9, "ε2": 7.7}, "dip_in_reflectance": {"wavelength_nm": 420, "reflectance_percent": 34}, "interband_ε2": {"0.5 eV": 32, "0.75 eV": 18, "1 eV": 12, "1.25 eV": 5.9, "1.5 eV": 3.9, "2 eV": 7.5, "3 eV": 8.6, "5 eV": 9.7}, "colour_CIELAB": {"L*": 67, "a*": 1, "b*": 3, "C*": 3}, "sunlight_absorbed_by_an_opaque_piece_percent": 59, "daylight_through_a_10_nm_film_percent": 47, "width_of_hyperbolic_range_eV": 1.06, "absorption_of_a_small_sphere_in_water_um2_per_um3": {"400 to 700 nm": 14, "700 to 1350 nm": 6.3}, "mean_interband_ε2_from_800_to_2500_nm": 12}, "structure": {"cell": {"a": 5.231, "b": 6.639, "c": 6.719}, "sites": [["Ag", "2a", 0, 0.097, 0], ["Ge", "2a", 0, 0.404, 0.4279], ["Te", "2a", 0, 0.0115, 0.3987], ["Te", "2a", 0, 0.4845, 0.8356]], "relaxed_in": "r²SCAN+rVV10", "starting_structure": "a calculated one from the Alexandria database"}, "ground_state": {"method": "r²SCAN+rVV10", "program": "dft", "energy_above_hull_meV_per_atom": 90, "magnetic_order": "none"}, "notes_on_the_results": {"notes": ["The free electrons' plasma energy is 2.99 eV (4.8 along a, 0.8 along b and 1.7 along c). The plasmon is given for light polarised along a, where the crystal conducts best. That polarisation's ε₁ first rises through zero at 2.35 eV, but with an ε₂ of 7.4 that is too damped to count as a plasmon. The lowest zero that is sharp, or has little loss, is the plasmon at 14.46 eV.", "Up to 8 eV, the mean ε₂ of the transitions between bands has a local peak of 12 at 4.4 eV. For light polarised along a, the ε₂ of the transitions between bands is already over 1 at 0.3 eV, the lowest energy that is looked at, so no onset is given. A clear window, in which it stays under 1 just above the plasmon, is looked for only where the plasmon lies under 5 eV.", "At 633 nm, by axis, ε is −1.6 + 10i along a, 11 + 3.0i along b and 11 + 9.9i along c. Depending on the polarisation, it reflects 46% along a, 30% along b and 38% along c, a contrast of 16 points.", "The absorption of a small sphere of it in water has no strong, clear peak between 0.5 and 5 eV, but rises to 50 μm² per μm³ by 5 eV. The sphere's plasmon needs ε₁ near −3.5 and a small ε₂.", "From 0.49 eV to 1.55 eV the crystal is hyperbolic: ε₁ is negative for one polarisation and positive for another, and in both larger in size than ε₂. The loss matters least at 1.32 eV, where ε is −16 + 8.9i along a, 8.7 + 2.9i along b and 5.9 + 4.1i along c. Its lower end is set by the negative ε₁, and just beyond it ε is −103 + 104i along a. Its upper end is set by the negative ε₁, and just beyond it ε is −6.4 + 6.6i along a."]}, "run_times": {"this_property": ["r²SCAN+rVV10 single point with independent-particle optics (8 atoms, 250 k-points, 130 bands, k·p interpolation between the k-points): 2.1 min on 4 vCPUs (AMD EPYC)."]}}